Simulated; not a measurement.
{"material": "amorphous Ge₀.₆Hf₀.₄O₂ on GaN", "family": "amorphous insulators on GaN and silicon carbide", "design": {"channel": "GaN", "host": "Ge", "guest": "Hf", "share": 0.4, "nitrogen": 0}, "what": "band alignment of amorphous Ge₀.₆Hf₀.₄O₂ on GaN(0001)", "method": "The line-up is the mean of 10 stacks in r²SCAN, and the insulator's edges are the median of 6 vibrating cells in dielectric-dependent PBE0. All were quenched with the learned potential PET-MAD. The channel's edges are HSE06's, with spin–orbit coupling. The code is our DFT code, but for the channel's lattice and spin–orbit shift and the permittivity, which are VASP's. The interfaces are abrupt, with no interlayer. A stack has a gap if r²SCAN gives it over 0.3 eV at its one k-point. The others are averaged in, and the barriers are unsound if they are the majority. The optical permittivity is from r²SCAN in VASP.", "check_against_measurements": {"summary": "Barriers for holes were compared with 18 photoemission values from three groups, mostly of simple oxides on GaN. A change of insulator within one group's values was 0.63 eV off, against 1.03 eV for predicting no change, but among the metal oxides alone it was hardly better than predicting no change. Barriers for electrons failed the same check (1.6 eV off, no better than no change), and oxynitrides, the interface's own dipole and the other properties are unchecked.", "properties": {"barrier for holes": {"bar": "missed, with an error in a change of 0.63 eV, where 0.5 was allowed and predicting no change gives 1.03", "least_change_taken_as_resolved": "0.65 eV"}}, "failed": {"barrier for electrons": "an error in a change of 1.63 eV, against a bar of 0.50 and 1.60 for predicting no change"}}, "known_limit": "Against 12 measured cases on GaN and SiC, ten of this method's conduction edges were within about 0.8 eV, as often high as low. MgO's was about 3 eV too low, and that of an oxide of Al and Ti 1.5 eV too high. So a change in the barrier for electrons between insulators was no better than predicting none.", "caveats": ["By our own rule, a cell is partly crystallised if its cations' strongest Bragg peak is over half a perfect crystal's. Glassy ones have 0.15 to 0.4 of it, and some lie between.", "The hybrid's gaps of these glasses can miss those of real films by about 2 eV either way. Silica's is 9.9 eV against a measured 8.9 (Afanas'ev and Stesmans, 2000), and MgO's barriers on GaN are 2.3 eV for holes and 0.1 for electrons, against a measured 1.2 and 2.8 (Supardan and colleagues, 2019)."], "percent_of_stacks_with_a_gap": 100.0, "channel_gap_ev": 3.154, "values": {"electron_barrier_ev": 1.222, "hole_barrier_ev": 1.485, "insulator_gap_ev": 5.861, "density_g_cm3": 5.811, "optical_permittivity": 3.261}, "standard_errors_of_sampling": {"electron_barrier_ev": 0.137, "hole_barrier_ev": 0.155, "insulator_gap_ev": 0.226, "density_g_cm3": 0.144, "optical_permittivity": 0.075}, "partly_crystallised_but_counted_with_the_rest": {"stacks": "0 of 10", "cells_of_the_glass": "0 of 6"}, "definitions": "The barrier for holes is the channel's valence edge less the insulator's, and that for electrons is the insulator's conduction edge less the channel's. By our own rule, the glass's valence edge passes over one filled level for every 20 anions, which in oxides usually puts it 0.2 to 0.7 eV under the highest, and with nitrogen can put it further. Its conduction edge passes over up to as many empty levels that are spread over fewer than ten atoms.", "run_times": ["r²SCAN and HSE06 on the channel's crystal in our DFT code (4 atoms): 11 s on 16 vCPUs (Intel Xeon).", "melt, quench and vibrations of the glass with PET-MAD, 6 runs (105 atoms): 1,406 to 3,034 s each on 4 vCPUs (AMD EPYC).", "r²SCAN relaxation of the glass in our DFT code, 6 runs (105 atoms): 197 to 761 s each on 16 vCPUs (Intel Xeon).", "levels of the glass in our DFT code, once with HSE06 and twice with dielectric-dependent PBE0, 6 runs (105 atoms): 681 to 1,047 s each on 16 vCPUs (Intel Xeon).", "melt and quench of the insulator on the channel with PET-MAD, 10 runs (291 atoms): 1,148 to 2,631 s each on 16 vCPUs (AMD EPYC).", "r²SCAN relaxation of the stack in our DFT code, 10 runs (381 atoms): 416 to 1,495 s each on 16 vCPUs (Intel Xeon)."]}